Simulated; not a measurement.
{"formula": "MoS2", "space_group": "P6_3/mmc", "property": "point defect", "of": {"defect": "Pt on Mo's site"}, "method": {"name": "HSE06 supercell at one k-point, with the atoms relaxed from where r²SCAN+rVV10 left them after a search in PBEsol, and corrected for its size, with r²SCAN+rVV10's changes of energy in a larger supercell of 114 atoms", "program": "VASP 6.6.1, with our DFT code for the band gap and the permittivities, and pydefect 0.10.1 for the correction", "known_error": "Twelve levels of V to Ni in five semiconductors, none an oxide or halide, lay 0.2 eV too near the valence band on average and up to 0.75; those tests had no larger supercell, no relaxation in the hybrid and no 4d or 5d guest. This method failed a later check on impurities of many sorts, though it would have passed without the cases in Ge. It missed 11 of 52 measured levels, and we allowed at most a fifth. With each missed one put at a band edge, it was off by 17% of the gap on average, and a guess of mid-gap by 24%. That leaves out 54 more, which it hadn't settled or hadn't been run for. Of the 33 in hosts other than Ge it missed 2, and was off by 9%, against that guess's 24%."}, "notes": ["Charges from +2 to −2 were calculated, in a supercell of 54 atoms whose images lie 9.5 Å apart. There, at one mean-value k-point, away from Γ, VASP relaxed 21 defect structures with PBEsol, and then, with r²SCAN+rVV10, the best at each charge that the defect held. A relaxation stops, often at its first step in the second functional, once it is predicted to gain under 4 meV more in the first or 8 meV in the second, and that gain is counted. One that runs out of steps may have up to 50 meV left. The size correction (after Kumagai and Oba) uses a static permittivity of 5.8 to 14.8 by axis.", "Each charge's spin was chosen at a k-point that splits degenerate levels, and in PBEsol unless another came close there, so a higher one may be the true one. An electron that might trap itself beside it wasn't sought. Only the nearest neighbours are listed, so longer bonds may be left out.", "Spin–orbit coupling is left out, though it is strong in the 5d shell of Pt, so any level or spin that involves that shell is less sure."], "caution": "Some of these results are doubtful; see the notes after them.", "values": {"host_band_gap_eV": 1.45, "stable_charges": [1, 0, -1, -2], "transition_levels": [{"charges": "+1/0", "above_valence_band_eV": 0.02, "below_conduction_band_eV": 1.43}, {"charges": "0/-1", "above_valence_band_eV": 0.69, "below_conduction_band_eV": 0.77}, {"charges": "-1/-2", "above_valence_band_eV": 1.45, "below_conduction_band_eV": 0.01}], "capture_of_a_carrier": {"charge_before": 0, "captures": "electron", "zero_phonon_line_eV": 0.77, "relaxation_energy_eV": 0.15, "mean_phonon_energy_meV": 25, "huang_rhys_factor": 5.9, "classical_barrier_to_nonradiative_capture_eV": 0.65, "emission_peak_if_radiative_eV": 0.62, "emission_width_at_300_K_eV": 0.21}}, "structure": {"cell": {"a": 3.173, "c": 12.435}, "sites": [["Mo", "2c", "1/3", "2/3", 0.25], ["S", "4f", "1/3", "2/3", 0.6249]], "relaxed_in": "r²SCAN+rVV10", "starting_structure": "a measured one from the Crystallography Open Database"}, "ground_state": {"method": "r²SCAN+rVV10", "program": "our DFT code", "energy_above_hull_meV_per_atom": 0, "magnetic_order": "none"}, "notes_on_the_results": {"notes": ["VASP then relaxed the perfect cell and six of the defect's structures in HSE06, on the same lattice but without dispersion forces. The perfect cell's atoms moved by up to 0.02 Å, which gained 0.19 eV, and the defect's structures were given the same moves beforehand. The valence-band top is the perfect cell's highest level, moved by r²SCAN's step from its k-point to the true top. The gap of 1.45 eV is HSE06's by our DFT code on r²SCAN's structure, less the 0.02 eV by which relaxing narrowed it at the cell's k-point.", "With r²SCAN+rVV10, VASP also relaxed the states that are stable or nearly so in a larger supercell, of 114 atoms whose images lie 13.8 Å apart, and corrected them likewise. That changed their energies by +0.18 eV at +1, +0.19 eV at 0, +0.07 eV at −1 and +0.09 eV at −2. HSE06 wasn't run in that cell, and its energies at those charges are given the same changes. A still larger cell might move a level by up to as much again, either way.", "As the Fermi level rises through the gap, the defect's charge goes from +1 to 0, then −1, then −2. (+1/0) lies 0.02 eV above the valence-band top and 1.43 eV below the conduction-band bottom. (0/−1) lies 0.69 eV above the valence-band top and 0.77 eV below the conduction-band bottom. (−1/−2) lies 1.45 eV above the valence-band top and 0.01 eV below the conduction-band bottom.", "Counting from the valence-band top, the study from r²SCAN+rVV10's energies, in HSE06's gap of 1.47 eV on r²SCAN's structure, has (+1/0) at 0.14 eV; (0/−1) at 0.72 eV; (−1/−2) at 1.34 eV.", "At a charge of 0, it has 5 S at 2.30 to 2.48 Å and 1 Mo at 2.77 Å, where Mo had 6 S at 2.39 Å (of which 1 S is now 3.22 Å away), and lies 0.6 Å off the site. At a charge of −1, with one unpaired electron and 53% of the atoms' spin on two Mo, it has 5 S at 2.30 to 2.49 Å and 2 Mo at 2.75 to 2.78 Å, where Mo had 6 S at 2.39 Å (of which 1 S is now 3.24 Å away), and lies 0.6 Å off the site. At a charge of +1, with one unpaired electron and 67% of the atoms' spin on two Mo, it has 5 S at 2.30 to 2.47 Å, where Mo had 6 S at 2.39 Å (of which 1 S is now 3.24 Å away), and lies 0.5 Å off the site. At a charge of −2, it has 5 S at 2.30 to 2.48 Å and 2 Mo at 2.74 Å, where Mo had 6 S at 2.39 Å (of which 1 S is now 3.25 Å away), and lies 0.6 Å off the site.", "At a charge of +2 it can rearrange, but the best such structure that was found misses being stable by 0.62 eV where it comes nearest: it has 6 S at 2.35 to 2.43 Å, where Mo had 6 S at 2.39 Å.", "The defect's own relaxation in HSE06 gained 0.02 eV at +2, 0.01 eV at +1, 0.01 eV at 0, 0.01 eV at −1 and 0.01 eV at −2.", "At a charge of 0 the defect can capture an electron from the conduction-band bottom, which frees 0.77 eV. The atoms then move, by 2.6 amu^½ Å in mass-weighted distance, and give 0.15 eV to phonons, so the emission peaks at 0.62 eV. By the forces that set off that motion, the phonons' mean energy is 25 meV, and so the Huang–Rhys factor is 5.9. That makes the band 0.14 eV wide at half its height in the cold, and 0.21 eV at 300 K. The two states' parabolas cross 0.65 eV up, which is the classical barrier to capture without light. Any error in HSE06's gap passes into these energies. Stiff modes rule the phonons' mean energy, so the Huang–Rhys factor is a lower bound. This isn't the light of a transition within Pt's own d or f shells, which wasn't calculated. In our one test, HSE06 put the emission of C in GaN 0.6 eV too low.", "Where Pt has a partly filled d or f shell, its levels are less sure, since its starting structures and spins come from semilocal functionals, and a hybrid too can misplace such a shell. That near the conduction-band bottom, and at so high a charge, (−1/−2) may not lie in the gap at all, given the error of the correction for the cell's size.", "In r²SCAN another spin lay about as low at a charge of 0. The hybrid may not have been run with that spin, so such a charge may be more stable than it seems here.", "The level (+1/0) lies so near the valence-band top that the charge +1 may not be stable.", "The functionals r²SCAN+rVV10 and HSE06 agree that this defect can turn positive (a donor level) or negative (an acceptor level), and that it is stable at a charge of +1, 0, −1 and −2. A level counts here however deep it is, and needn't dope the crystal. Of the levels that can be compared, (+1/0) differs most: r²SCAN+rVV10 and HSE06 put it 10% and 1% of the way up their gaps, and differ by 9% of the gap. These results aren't independent: the hybrid starts from r²SCAN+rVV10's structures and spins and tries no other charge, and r²SCAN+rVV10 takes HSE06's band edges. The defect wasn't calculated in DD-RSH-CAM.", "Across a series of dopants on Mo's site in this crystal, r²SCAN+rVV10, HSE06 and DD-RSH-CAM agree on the trend of the levels that all three give as values. Among 20 dopants, 224 pairs of those levels have the same charges and lie at least 5% of the gap apart in some functional, and all three put 224 of these pairs in the same order. That leaves out any level that one of them doesn't settle, on which they may agree less. On whether a dopant can turn positive, negative, both or neither anywhere in the gap, they agree for 19 of the 20 whose stable charges all three give.", "The remaining notes are on the crystal's structure and ground state.", "At its size, the gap in r²SCAN+rVV10 is typically 20 to 40% too narrow, by our tests, and can be under half the real one."]}, "run_times": {"this_property": ["Our DFT code, r²SCAN single point, 2 runs (6 atoms): 4 s (98 k-points) and 9 s (432 k-points) on 4 vCPUs (Intel Xeon).", "Our DFT code, r²SCAN single point with band energies, 4 runs (6 atoms): from 7 s (98 k-points, bands at 8 k-points) to 11 s (98 k-points, bands at 79 k-points) on 4 vCPUs (Intel Xeon), summing to 34 s.", "Our DFT code, HSE06 single point with band energies (6 atoms, 243 k-points, bands at 4 k-points): 47 s on 16 vCPUs (Intel Xeon).", "Our DFT code, r²SCAN DFPT Γ-point phonons, permittivity and Born charges with their ground state (6 atoms, 243 k-points, further k-points of its own for the field's response): 12 s on 16 vCPUs (Intel Xeon).", "pydefect, finite-size charge corrections, 40 runs: 2 to 5 s each on 4 vCPUs, summing to 95 s.", "Its runs, timed or not, include those on the perfect crystal, and the semilocal search for the defect's structures."]}}